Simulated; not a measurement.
{"formula": "CsCu2TcCl8", "space_group": "C2/m", "property": "magnetic ground state among collinear orders", "method": {"name": "r²SCAN+rVV10", "program": "dft", "known_error": "On oxides and halides that come out as metals without a U in our tests, it told rightly whether a magnet has a net moment or is an antiferromagnet in 25 of 44, and gave moments to 32 of 38 that have no magnetic order. Its competing phases and elements may have used any of our builds. Put on one zero, their energies agreed within 0.13 meV per atom in nine of ten, but about one magnetic run in fifty ended in another state."}, "notes": ["The moments are spins alone, and a site's is that within a sphere whose radius is about 0.4 of its atom's shortest bond. That holds only a third to three quarters of a 4d or 5d ion's spin.", "A label such as Cl1 counts that element's sites, in the structure's order.", "r²SCAN binds monovalent Cu in halides too weakly against divalent Cu and the metal, by 0.3 to 0.5 eV for each Cu atom in our tests against measurement. So it makes the real CuCl, CuBr and CuI unstable, and halides with less Cu too stable.", "Without a U, r²SCAN+rVV10 can turn an insulating oxide or halide with moments into a metal.", "r²SCAN+rVV10 can give a metal moments that are too large, or that the real one lacks, and can choose the wrong order."], "caution": "Some of these results are doubtful; see the notes after them.", "structure": {"cell": {"a": 9.833, "b": 6.762, "c": 9.602, "beta": 97.24}, "sites": [["Cs", "2a", 0, 0, 0], ["Cu", "4i", 0.3584, 0, 0.6989], ["Tc", "2c", 0, 0, 0.5], ["Cl", "4i", 0.2388, 0, 0.4869], ["Cl", "4i", 0.3326, 0, 0.9176], ["Cl", "8j", 0.0249, 0.2441, 0.6779]], "relaxed_in": "r²SCAN+rVV10", "starting_structure": "a calculated one from the Alexandria database"}, "values": {"magnetic_order": "ferromagnetic", "kind_of_order_is_decided_in_this_method": false, "net_moment_μB_per_formula_unit": 4.0, "magnetisation_T": 0.15, "site_moments_μB": {"Cu": 0.39, "Tc": 1.94, "Cl1": 0.07, "Cl2": 0.07, "Cl3": 0.08}, "spin_polarisation_at_fermi_level_percent": -100, "whole_band_gap_of_the_insulating_spin_eV": 2.29, "list_of_orders": [{"order": "parallel spins", "energy_meV_per_magnetic_atom": 0}, {"order": "spins opposed in none of the Cu–Tc pairs at 3.79 Å, half at 4.21 Å and none of the Cu–Cu pairs at 6.09 Å", "energy_meV_per_magnetic_atom": 0.1}, {"order": "spins opposed in none of the Cu–Tc pairs at 3.79 Å, half at 4.21 Å and all of the Cu–Cu pairs at 6.09 Å", "energy_meV_per_magnetic_atom": 1.1}, {"order": "spins opposed in all of the Cu–Tc pairs at 3.79 Å, half at 4.21 Å and none of the Cu–Cu pairs at 6.09 Å", "energy_meV_per_magnetic_atom": 5.7}, {"order": "Cu opposed to Tc (spins opposed in all of the Cu–Tc pairs at 3.79 Å, all at 4.21 Å and none of the Cu–Cu pairs at 6.09 Å) (0.3 μB on Cu)", "energy_meV_per_magnetic_atom": 8.1}]}, "ground_state": {"method": "r²SCAN+rVV10", "program": "dft", "energy_above_hull_meV_per_atom": 78}, "notes_on_the_results": {"notes": ["By their coarse meshes of k-points, the list's energies can be several meV off.", "The polarisation is averaged over about 0.1 eV, and is negative since it favours the minority spin.", "The magnetic order is undecided, since the lowest states are too close to rank with confidence. One of them has opposed spins and no net moment, and the values are for another.", "No state is clearly lower than this one, of those found from 15 collinear starts. The list's distances and energies, per Cu or Tc atom, are from rougher runs with fewer k-points, on the structure relaxed from parallel spins. With the full k-points, and relaxed only where that promised a gain, the best other state lies 0.1 meV per Cu or Tc atom lower. That is so slight that parallel spins are shown by convention. The list leaves out further states, from +2.0 up.", "The ground state's Fermi level lies about 0.2 eV below a gap of about 0.4 eV, with 1 hole between them for every 12 atoms. It is a half-metal, with its gap in the majority spin."]}}